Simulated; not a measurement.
{"formula": "CaLaBiTe", "space_group": "R3m", "property": "band gap under pressure", "method": {"name": "r²SCAN+rVV10, from cells of slightly less and more volume with the shape and atoms relaxed, at 0 K", "program": "dft", "known_error": "In our tests of r²SCAN on nine mostly stiff crystals without moments, the gap's dE/d ln V was on average 1.0 eV from the measured one and its dE/dP 7 meV per GPa, though a soft crystal's error per GPa can be many times that."}, "notes": ["The remaining notes are on the crystal's structure and ground state.", "The ground state's two gaps alone don't show whether spin–orbit coupling has inverted the bands.", "Without spin–orbit coupling, the gap in r²SCAN+rVV10 of a compound of Pb, Bi or Po can be far wider than the real one, as it is in PbTe and Bi₂Te₃.", "With spin–orbit coupling a gap in r²SCAN+rVV10 is usually too narrow, unless the bands are inverted, so it needn't be nearer the real one than the gap without."], "caution": "Some of these results are doubtful; see the notes after them.", "structure": {"cell": {"a": 4.63, "c": 22.344}, "sites": [["Ca", "3a", 0, 0, 0], ["La", "3a", 0, 0, 0.4948], ["Bi", "3a", 0, 0, 0.7472], ["Te", "3a", 0, 0, 0.2498]], "relaxed_in": "r²SCAN+rVV10", "starting_structure": "a calculated one from the Alexandria database"}, "values": {"gap_slope_with_pressure_meV_per_GPa": -64.7, "gap_slope_with_log_volume_eV": 2.85, "least_direct_gap_slope_with_log_volume_eV": 2.04, "hydrostatic_bulk_modulus_GPa": 44.1}, "ground_state": {"method": "r²SCAN+rVV10", "program": "dft", "energy_above_hull_meV_per_atom": 68, "band_gap_eV": 0.52, "band_gap_with_spin_orbit_eV": 0.09, "magnetic_order": "none"}, "notes_on_the_results": {"notes": ["With 2% less and more volume (steps of 0.02 in ln V), and the shape and atoms relaxed, the pressure changes by +0.92 and −0.84 GPa, which is a bulk modulus of 44.1 GPa. Each 1% of volume changes a by 0.31% and c by 0.38%.", "The r²SCAN+rVV10 gap changes by −58 meV when squeezed and by +57 meV when stretched, so dE/d ln V is 2.85 eV and dE/dP is −64.7 meV per GPa.", "The least direct gap changes by −41 meV when squeezed and by +40 meV when stretched, so its dE/d ln V is 2.04 eV and its dE/dP is −46.3 meV per GPa.", "Spin–orbit coupling more than halves the gap in r²SCAN+rVV10, so these values, which leave it out, may be far off."]}, "run_times": {"this_property": ["r²SCAN+rVV10 relaxation in a fixed cell, 5 runs (4 atoms, 256 k-points): from 13 s (2 steps) to 19 s (4 steps) on 4 vCPUs (AMD EPYC), summing to 78 s.", "r²SCAN+rVV10 single point with band energies, 3 runs (4 atoms, 196 k-points, bands at 39 k-points): 9 to 12 s each on 4 vCPUs (AMD EPYC), summing to 32 s.", "Together these used 7.3 vCPU-minutes."]}}